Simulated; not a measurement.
{"formula": "Li4Sr3Si2N6", "space_group": "C2/m", "property": "Seebeck coefficient against doping and temperature", "of": {"carriers": "electrons"}, "method": {"name": "Boltzmann equation at a constant relaxation time, on HSE06's bands with spin–orbit coupling, as our own script fitted them to its levels and r²SCAN's", "program": "The DFT code and BoltzTraP2 26.3.1", "known_error": "In our only tests with gaps over 1 eV in r²SCAN, on three oxides and TiCoSb, whose gaps reach 2.2 eV, it fell short of all 14 measured coefficients, typically by a third."}, "notes": ["BoltzTraP2 interpolated the bands from 396 k-points that symmetry leaves distinct, and misses further points near the edges by about 1 meV.", "Each mass is that of one parabolic band with as many electrons and the same conductivity or Seebeck coefficient.", "The values without an axis are for grains of all orientations side by side. In so low a symmetry the axes are the conductivity's principal ones, which are found anew at each doping and temperature.", "While one sign of carrier conducts, the coefficient depends on how the relaxation time changes with energy, and not on its length. The second set of values has scattering in proportion to the density of states, which in doped crystals missed measurements by more, nearly always falling short, and sometimes had the wrong sign.", "The highest power factor is sought among the dopings of 10¹⁷ to 10²¹ per cm³ that give the coefficient the carriers' own sign, and leave the Fermi level within 0.5 eV of the gap.", "Doping only moves the Fermi level in the static crystal's bands, which is crude at 10²¹ per cm³. Phonon drag and polarons are left out, and whether the crystal can be so doped or so heated isn't calculated.", "The remaining notes are on the crystal's structure and ground state.", "The gap in r²SCAN is typically 20 to 30% too narrow, by our tests."], "structure": {"cell": {"a": 6.116, "b": 9.649, "c": 6.193, "beta": 89.73}, "sites": [["Li", "8j", 0.1382, 0.324, 0.1206], ["Sr", "2a", 0, 0, 0], ["Sr", "4h", 0, 0.1919, 0.5], ["Si", "4i", 0.39, 0, 0.3277], ["N", "4i", 0.3185, 0, 0.6212], ["N", "8j", 0.1991, 0.3499, 0.7956]], "relaxed_in": "r²SCAN", "starting_structure": "a calculated one from the Materials Project"}, "values": {"net_doping_per_cm3": [1e+18, 1e+19, 1e+20, 1e+21], "seebeck_coefficient_microvolt_per_K": {"300 K": [-514, -317, -133, -31], "600 K": [-594, -396, -203, -61], "900 K": [-642, -444, -250, -87]}, "seebeck_coefficient_with_scattering_by_density_of_states_microvolt_per_K": {"300 K": [-480, -285, -109, -7], "600 K": [-560, -362, -171, -21], "900 K": [-602, -404, -209, -37]}, "seebeck_coefficient_by_axis_microvolt_per_K": {"best conducting": {"300 K": [-512, -315, -130, -28], "600 K": [-590, -392, -199, -56], "900 K": [-636, -438, -243, -80]}, "second": {"300 K": [-512, -315, -132, -30], "600 K": [-592, -394, -201, -57], "900 K": [-639, -441, -246, -122]}, "third": {"300 K": [-547, -349, -158, -47], "600 K": [-631, -432, -237, -87], "900 K": [-685, -487, -291, -82]}}, "conductivity_over_relaxation_time_1e18_per_ohm_m_s": {"300 K": [0.039, 0.39, 3.9, 36], "600 K": [0.039, 0.39, 3.8, 35], "900 K": [0.038, 0.38, 3.7, 34]}, "conductivity_over_relaxation_time_by_axis_1e18_per_ohm_m_s": {"best conducting": {"300 K": [0.087, 0.87, 8.6, 72], "600 K": [0.084, 0.84, 8.3, 70], "900 K": [0.08, 0.8, 7.9, 66]}, "second": {"300 K": [0.021, 0.21, 2.1, 19], "600 K": [0.021, 0.21, 2.1, 18], "900 K": [0.02, 0.2, 2.0, 17]}, "third": {"300 K": [0.0083, 0.084, 0.99, 17], "600 K": [0.011, 0.11, 1.2, 17], "900 K": [0.013, 0.13, 1.3, 17]}}, "fermi_level_above_the_conduction_band_bottom_eV": {"300 K": [-0.09, -0.03, 0.05, 0.33], "600 K": [-0.23, -0.11, 0.02, 0.31], "900 K": [-0.4, -0.22, -0.02, 0.3]}, "conductivity_mass_in_electron_masses": {"300 K": [0.72, 0.72, 0.72, 0.78], "600 K": [0.73, 0.73, 0.73, 0.8], "900 K": [0.75, 0.75, 0.75, 0.84]}, "seebeck_mass_in_electron_masses": {"300 K": [1.2, 1.2, 1.1, 1.0], "600 K": [1.1, 1.1, 1.1, 1.0], "900 K": [1.1, 1.1, 1.0, 1.0]}, "highest_power_factor_over_relaxation_time_1e10_W_per_m_K2_s": {"300 K": 6.9, "600 K": 17, "900 K": 30}, "doping_at_that_power_factor_per_cm3": {"300 K": 8e+19, "600 K": 2e+20, "900 K": 4e+20}, "seebeck_coefficient_at_that_power_factor_microvolt_per_K": {"300 K": -147, "600 K": -148, "900 K": -146}, "gap_of_these_bands_eV": 3.21}, "ground_state": {"method": "r²SCAN", "program": "dft", "energy_above_hull_meV_per_atom": 0, "magnetic_order": "none"}, "notes_on_the_results": {"notes": ["The bands are r²SCAN's, corrected by a fit to HSE06's own levels at 51 k-points. Near the edges the fit misses a point that is left out of it by about 2 meV, on average.", "The bands have a gap of 3.21 eV, against a gap of 2.55 eV in r²SCAN with spin–orbit coupling.", "Within 0.3 eV of their bottom, the conduction bands have minima at the zone-boundary point k = (0, 1, 0) (one valley). Here k is in the reciprocal axes of the conventional cell. Valleys with a barrier of under 15 meV between them count as one."]}, "run_times": {"this_property": ["r²SCAN+SOC single point with band energies, 6 runs (15 atoms, 48 k-points): from 7 s (bands at 10 k-points) to 24 s (bands at 157 k-points) on 16 vCPUs (AMD EPYC), summing to 96 s.", "Gaussian-process model of a hybrid's correction to the bands, 3 runs: 2 s each on 4 vCPUs (AMD EPYC), summing to 6 s.", "HSE06+SOC single point with band energies, 2 runs (15 atoms, 3×3×3 k-mesh, light settings): 55 s (bands at 18 k-points) and 62 s (bands at 23 k-points) on 16 vCPUs (AMD EPYC).", "BoltzTraP2, band interpolation and Boltzmann transport (15 atoms, 8 bands, 396 irreducible k-points): 6 s on 4 vCPUs (AMD EPYC).", "BoltzTraP2, band interpolation and search for valleys (15 atoms, 8 bands, 396 irreducible k-points): 3 s on 4 vCPUs (AMD EPYC).", "Together these used 58 vCPU-minutes."]}}